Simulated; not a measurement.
{"formula": "Sc2O2S", "space_group": "P-3m1", "property": "spin–orbit splittings at the band edges", "method": {"name": "r²SCAN with spin–orbit coupling", "program": "dft", "known_error": "In our tests on 11 semiconductors with no atom heavier than tellurium, r²SCAN's split-off energies were typically 5% under the measured ones (in Carrier and Wei, arXiv:cond-mat/0403409), while its gaps are usually too narrow, and its spin splittings have had only one test against measurement (Sakano et al., arXiv:1205.3005)."}, "notes": ["The bands, and so the gap, were made self-consistent with spin–orbit coupling, with no atom moved.", "The crystal has an inversion, which with time reversal keeps every level twofold, so no band's spins are split.", "The remaining notes are on the crystal's structure and ground state.", "The gap in r²SCAN is typically 20 to 30% too narrow, by our tests."], "values": {"r²SCAN_gap_without_the_coupling_eV": 2.37, "r²SCAN_gap_with_the_coupling_eV": 2.34, "valence_top_at": "A", "conduction_bottom_at": "K", "valence_spin_splitting_meV": 0, "valence_spin_splitting_coefficient_α_eV_Å": 0, "conduction_spin_splitting_meV": 0, "conduction_spin_splitting_coefficient_α_eV_Å": 0}, "structure": {"cell": {"a": 3.531, "c": 6.257}, "sites": [["Sc", "2d", "1/3", "2/3", 0.2866], ["O", "2d", "1/3", "2/3", 0.6294], ["S", "1a", 0, 0, 0]], "relaxed_in": "r²SCAN", "starting_structure": "a calculated one from the Alexandria database"}, "ground_state": {"method": "r²SCAN", "program": "dft", "energy_above_hull_meV_per_atom": 7, "magnetic_order": "none"}, "notes_on_the_results": {"notes": ["Without the coupling, neither edge is a threefold level that lies clear of the other bands, so no split-off energy is given.", "The remaining notes are on the crystal's structure and ground state.", "The crystal lies 7 meV per atom above another structure of this formula, a measured one (COD 1537470) in space group P6_3/mmc."]}, "run_times": {"this_property": ["r²SCAN+SOC single point with band energies (5 atoms, 196 k-points, with a search for the band edges over many further k-points): 6 s on 16 vCPUs (AMD EPYC)."]}}